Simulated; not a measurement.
{"formula": "ZnSiAsP", "space_group": "I2_12_12_1", "property": "surface energy and band edges", "of": {"face": "(0 1 1)", "termination": "half a plane of As, with Zn at 0.57 Å beneath it as cut"}, "method": {"name": "r²SCAN on a slab, with HSE06 for the band edges that are marked so", "program": "dft", "known_error": "In our tests on ten faces, ionisation energies were on average 0.4 eV off in HSE06 and 0.8 in r²SCAN, and up to 1.1 and 1.7 too low (MgO), and seven faces' affinities 0.3 and 0.4 eV off on average, and up to 0.9 and 1.2; the surface energy is untested."}, "notes": ["The band edges are the crystal's own, and leave out the face's states in the gap.", "The cut leaves half of one plane on each side, and a face that ends in a whole plane can have very different values.", "The cut breaks 6.1 Zn–P (2.38 Å), 3.0 Si–As (2.35 Å) and 3.0 Zn–As (2.44 Å) bonds per nm², for the two new faces together.", "The slab is bare and stoichiometric. A learned potential (PET-OMat) chose its cut and starting positions, from which r²SCAN relaxed it, with its middle held. A reconstruction may have been missed.", "The remaining notes are on the crystal's structure and ground state.", "The gap in r²SCAN is typically 20 to 30% too narrow, by our tests."], "caution": "Some of these results are doubtful; see the notes after them.", "structure": {"cell": {"a": 5.471, "b": 5.509, "c": 10.694}, "sites": [["Zn", "4c", 0, 0.25, 0.1175], ["Si", "4c", 0, 0.25, 0.6213], ["As", "4a", 0.26, 0, 0.25], ["P", "4b", 0.25, 0.5197, 0]], "relaxed_in": "r²SCAN", "starting_structure": "a calculated one from the Materials Project", "slab": {"atoms": 80, "thickness_A": 24.5, "surface_cell": {"a": 5.47, "b": 12.03, "gamma": 90.0}}}, "values": {"surface_energy_J_per_m2": 0.99, "ionisation_energy_eV": 4.91, "electron_affinity_eV": 3.5, "ionisation_energy_hse06_eV": 5.1, "electron_affinity_hse06_eV": 3.29, "gap_at_face_eV": 1.04, "empty_surface_states_below_conduction_bottom_eV": 0.37, "tensile_surface_stress_averaged_over_directions_N_per_m": 2.6, "outer_atoms_move_out_from_slab_middle_A": {"As": -0.23}}, "ground_state": {"method": "r²SCAN", "program": "dft", "energy_above_hull_meV_per_atom": 8, "magnetic_order": "none"}, "notes_on_the_results": {"notes": ["Relaxing forms new Zn–Si bonds of 2.49 Å.", "It moves Zn atoms by up to 1.3 Å, so the values are of a face that has rearranged, and may no longer end as it was cut."]}, "run_times": {"this_property": ["The learned potential PET-OMat, first guess at the structure, which DFT may not use (8 atoms): 13 s on 4 vCPUs (AMD EPYC).", "The learned potential PET-OMat, screening and relaxations of candidate slabs, 3 runs (at most 128 atoms): from 49 s (1 face) to 3.4 min (14 faces) on 16 vCPUs (Intel Xeon), summing to 5.2 min.", "r²SCAN single point, 14 runs: from 16 s (24 atoms, 16 k-points, cell with vacuum) to 2.1 min (40 atoms, 81 k-points, cell with vacuum) on 16 vCPUs (AMD EPYC), summing to 10 min.", "r²SCAN single point, 5 runs: from 12 s (8 atoms, 112 k-points) to 37 s (48 atoms, 3 k-points, cell with vacuum) on 4 vCPUs (AMD EPYC), summing to 1.8 min.", "r²SCAN relaxation in a fixed cell, 6 runs (cell with vacuum): from 23 s (24 atoms, 9 k-points, 6 steps) to 78 s (64 atoms, 12 k-points, 5 steps) on 16 vCPUs (AMD EPYC), summing to 5.0 min.", "r²SCAN single point with band energies, 3 runs (cell with vacuum): from 50 s (40 atoms, 16 k-points, bands at 20 k-points) to 2.4 min (80 atoms, 8 k-points, bands at 18 k-points) on 16 vCPUs (AMD EPYC), summing to 5.2 min.", "r²SCAN single point with band energies, 2 runs (8 atoms, bands at 1 k-point): 7 s (48 k-points) and 9 s (5×5×5 k-mesh) on 4 vCPUs (AMD EPYC).", "HSE06 single point with band energies (8 atoms, 5×5×5 k-mesh, bands at 3 k-points): 35 s on 16 vCPUs (AMD EPYC).", "HSE06 single point, 3 runs (cell with vacuum): from 2.4 min (24 atoms, 4 k-points) to 20 min (48 atoms, 6 k-points) on 16 vCPUs (AMD EPYC), summing to 32 min.", "Together these used 16 vCPU-hours.", "These runs were for 4 cuts of its faces together."]}}